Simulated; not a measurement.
{"formula": "K3Ac2BiO6", "space_group": "C2/m", "property": "relaxed structure and formation energy", "method": {"name": "r²SCAN", "program": "dft", "known_error": "On oxides and halides in our tests, it missed measured formation enthalpies by 0.07 eV per atom and volumes by 1% on average."}, "notes": ["A learned potential took the relaxation's first steps, and DFT finished it. No distortion of lower symmetry was looked for, except any that an order of spins or orbitals brings, so the crystal may be unstable against one.", "The values with spin–orbit coupling rest on a further run, with no atom moved. All the others leave it out. In our tests on four compounds of Pb, formation energies lay 0.12 eV per atom below measured enthalpies on average without the coupling, and 0.03 below with it.", "The hull is built from a list of measured and predicted phases of these elements, in the same method. Most of those were relaxed by a learned potential and then loosely by DFT, which in a few left the potential's cell as it was.", "Without spin–orbit coupling, which lowers free atoms of Tl, Pb, Bi and Po, the cohesive energy is too high.", "A label such as K1 counts that element's sites, in the structure's order.", "The formation energy is relative to bcc K, rhombohedral Bi, fcc Ac and O₂ molecules.", "Our list of phases has no other structure of this formula, so none was compared.", "Actinium has no stable isotope, so this crystal is radioactive.", "With spin–orbit coupling a gap in r²SCAN is usually too narrow, so it needn't be nearer the real one than the gap without."], "values": {"formation_energy_eV_per_atom": -2.325, "energy_above_hull_meV_per_atom": 63, "cohesive_energy_eV_per_atom": 4.74, "band_gap_eV": 3.97, "gap_is_direct": true, "least_direct_gap_eV": 3.97, "density_g_per_cm3": 6.33, "volume_Å3_per_atom": 19.15, "magnetic_order": "none", "formation_energy_with_spin_orbit_eV_per_atom": -2.286, "band_gap_with_spin_orbit_eV": 3.36, "least_direct_gap_with_spin_orbit_eV": 3.41, "dimensions_of_bonding": 3, "is_polar": false, "nearest_neighbours_Å": {"Bi–O": 2.45, "Ac–O": 2.53, "K–O": 2.8}, "neighbours": {"K1": "6 O (4 at 2.85 and 2 at 2.91 Å) [KO₆ octahedron, angles 80 to 100°]", "K2": "6 O (2 at 2.80, 2 at 2.84 and 2 at 2.98 Å) [KO₆ octahedron, angles 81 to 101°]", "Bi": "6 O at 2.45 Å [BiO₆ octahedron, angles 84 to 96°]", "Ac": "6 O at 2.53 Å [AcO₆ octahedron, angles 81 to 98°]", "O1": "1 Bi at 2.45 Å, 2 Ac at 2.53 Å and 3 K (2 at 2.80 and 1 at 2.91 Å)", "O2": "1 Bi at 2.45 Å, 2 Ac at 2.53 Å and 3 K (1 at 2.84, 1 at 2.85 and 1 at 2.98 Å)"}, "shortest_distances_of_other_pairs_Å": {"K–K": 3.57, "Ac–Ac": 3.75, "Bi–Ac": 3.75, "K–Bi": 3.76, "K–Ac": 3.81}, "lowest_mixture_of_other_formulas": [{"formula": "K3BiO3", "space_group": "I-43m", "share_of_atoms": 0.583, "formation_energy_eV_per_atom": -1.521, "structure_is_from": "the Materials Project"}, {"formula": "Ac2O3", "space_group": "P-3m1", "share_of_atoms": 0.417, "formation_energy_eV_per_atom": -3.6, "structure_is_from": "the Materials Project"}], "energy_above_that_mixture_meV_per_atom": 63}, "structure": {"cell": {"a": 6.506, "b": 11.276, "c": 6.623, "beta": 108.91}, "sites": [["K", "2a", 0, 0, 0], ["K", "4g", 0, 0.3417, 0], ["Bi", "2d", 0, 0.5, 0.5], ["Ac", "4h", 0, 0.1672, 0.5], ["O", "4i", 0.241, 0, 0.6991], ["O", "8j", 0.2284, 0.338, 0.7004]], "relaxed_in": "r²SCAN", "before_relaxation": {"source": "a calculated one from the Alexandria database", "space_group": "C2/m", "cell": {"a": 6.539, "b": 11.332, "c": 6.714, "beta": 108.78}, "sites": [["K", "2a", 0, 0, 0], ["K", "4g", 0, 0.3409, 0], ["Bi", "2d", 0, 0.5, 0.5], ["Ac", "4h", 0, 0.167, 0.5], ["O", "4i", 0.2391, 0, 0.6979], ["O", "8j", 0.2288, 0.337, 0.6984]]}}, "notes_on_the_results": {"notes": ["Through its 6 O, Bi shares edges with 6 Ac. Through its 6 O, Ac shares edges with 3 Bi and 3 Ac. That count leaves out K.", "No moments survive from a start with parallel spins.", "The band gap is direct, at a point near k = (0.03, 0.33, −0.5). Here k is in the reciprocal axes of the conventional cell.", "Without spin–orbit coupling, a wide gap in r²SCAN of an oxide of Bi is typically within about 10% of the measured edge of absorption."]}, "run_times": {"relaxation_and_ground_state": ["The learned potential PET-MAD, first guess at the structure, which DFT may not use (12 atoms): 12 s on 4 vCPUs (Intel Xeon).", "r²SCAN single point, 3 runs (12 atoms): from 9 s (3×3×3 k-mesh) to 36 s (192 k-points) on 4 vCPUs (Intel Xeon), summing to 76 s.", "r²SCAN relaxation (12 atoms, 36 k-points, 6 steps): 62 s on 4 vCPUs (Intel Xeon).", "r²SCAN single point with band energies (12 atoms, 36 k-points, bands at 99 k-points): 8 s on 16 vCPUs (Intel Xeon).", "r²SCAN single point with band energies, 2 runs (12 atoms, 36 k-points): 10 s (bands at 15 k-points) and 21 s (bands at 37 k-points) on 4 vCPUs.", "r²SCAN+SOC single point with band energies, 2 runs (12 atoms, 3×3×3 k-mesh): 35 s (bands at 13 k-points) and 2.5 min (with a search for the band edges over many further k-points) on 16 vCPUs.", "Together these used 63 vCPU-minutes."]}}